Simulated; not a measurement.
{"series": "Core levels of the products of the adsorption of compounds of Ga on Si₀.₅Ge₀.₅(100)-(2×1), with one H on each dimer atom", "what_changes": "the ligands", "about": "These values are gathered from the members' own records, and the series may have further members that aren't given here. A pair of members is compared in the methods that have both. The methods disagree on it if two put it in opposite orders, each by more than any stated margin, and it's otherwise too close to tell if one is within that margin. Signs are counted likewise. A percentage is null where the mean size is within the margin. Agreement between methods doesn't show that they're right.", "quantities": [{"quantity": "Ga 2p3/2 binding energy from the clean face's vacuum level, in eV", "methods_and_checks": ["Plane-wave PAW DFT in VASP 6.6.1, as the difference of total energies with and without a core hole, corrected on a surface for the hole's periodic images. Each functional takes the same structure, which r²SCAN+rVV10 in our DFT code relaxed, mostly from a learned potential's proposal. Each element's binding energies are tied to one measured line, so the functionals' agreement on their size shows little, and it's their changes between members that test them. The runs have a frozen core, and on our test molecules r²SCAN's 2p shifts of Al, Si, P and S were on average 6 to 7% larger than all-electron PySCF's, by up to 0.6 eV, and some metals' were off by as large a share or more. A small shift whose initial- and final-state parts nearly cancel can be off by a larger one. A member with unlike atoms of an element gives the sort that its note names. Unless the quantity names an element, that atom can be of another element from one member to the next, as the one that binds comes first. Outside metals each face has its own zero, its vacuum level, so a change of binding energy between faces includes that of their potentials, and spectra wouldn't show it as it stands. Members can differ in their site and coverage, and their own records have the known errors."], "members": [{"member": "GaCl3", "note": "2p3/2 of Ga in Cl3Ga, bonded to 3 Cl, and to Ge of the surface; its sort is unchecked against measurements", "r²SCAN": 1122.45, "HSE06": 1122.52, "PBEsol": 1122.22}, {"member": "GaMe3", "note": "2p3/2 of Ga in C2H6Ga, bonded to 2 C, and to Ge of the surface; its sort is unchecked against measurements", "r²SCAN": 1122.03, "HSE06": 1122.03, "PBEsol": 1121.87}], "agreement": {"margin": 0.1, "all methods": {"on_each_member's_sign": {"agree": 2, "disagree": 0}, "on_each_pair's_order": {"agree": 1, "disagree": 0}}, "HSE06 against r²SCAN": {"on_each_member's_sign": {"agree": 2, "disagree": 0}, "on_each_pair's_order": {"agree": 1, "disagree": 0}, "mean_difference": 0.035, "mean_absolute_difference_as_percent_of_the_mean_size": 0.0, "mean_absolute_difference_in_changes_between_members_as_percent_of_their_mean_size": 16.7}, "PBEsol against r²SCAN": {"on_each_member's_sign": {"agree": 2, "disagree": 0}, "on_each_pair's_order": {"agree": 1, "disagree": 0}, "mean_difference": -0.195, "mean_absolute_difference_as_percent_of_the_mean_size": 0.0, "mean_absolute_difference_in_changes_between_members_as_percent_of_their_mean_size": 16.7}}}, {"quantity": "shift from the substrate's own line, of a surface atom that the species has changed, in eV", "methods_and_checks": ["Plane-wave PAW DFT in VASP 6.6.1, as the difference of total energies with and without a core hole, corrected on a surface for the hole's periodic images. Each functional takes the same structure, which r²SCAN+rVV10 in our DFT code relaxed, mostly from a learned potential's proposal. Each element's binding energies are tied to one measured line, so the functionals' agreement on their size shows little, and it's their changes between members that test them. The runs have a frozen core, and on our test molecules r²SCAN's 2p shifts of Al, Si, P and S were on average 6 to 7% larger than all-electron PySCF's, by up to 0.6 eV, and some metals' were off by as large a share or more. A small shift whose initial- and final-state parts nearly cancel can be off by a larger one. A member with unlike atoms of an element gives the sort that its note names. Unless the quantity names an element, that atom can be of another element from one member to the next, as the one that binds comes first. Outside metals each face has its own zero, its vacuum level, so a change of binding energy between faces includes that of their potentials, and spectra wouldn't show it as it stands. Members can differ in their site and coverage, and their own records have the known errors."], "members": [{"member": "GaCl3", "note": "2p3/2 of surface Si bonded to H, Si and Ge, and to Cl of the species; its sort is unchecked against measurements", "r²SCAN": 1.24, "HSE06": 1.27, "PBEsol": 1.08}, {"member": "GaMe3", "note": "2p3/2 of surface Si bonded to H, Si and Ge, and to C of the species; its sort is unchecked against measurements", "r²SCAN": 0.46, "HSE06": 0.45, "PBEsol": 0.36}], "agreement": {"margin": 0.1, "all methods": {"on_each_member's_sign": {"agree": 2, "disagree": 0}, "on_each_pair's_order": {"agree": 1, "disagree": 0}}, "HSE06 against r²SCAN": {"on_each_member's_sign": {"agree": 2, "disagree": 0}, "on_each_pair's_order": {"agree": 1, "disagree": 0}, "mean_difference": 0.01, "mean_absolute_difference_as_percent_of_the_mean_size": 2.4, "mean_absolute_difference_in_changes_between_members_as_percent_of_their_mean_size": 5.1}, "PBEsol against r²SCAN": {"on_each_member's_sign": {"agree": 2, "disagree": 0}, "on_each_pair's_order": {"agree": 1, "disagree": 0}, "mean_difference": -0.13, "mean_absolute_difference_as_percent_of_the_mean_size": 15.3, "mean_absolute_difference_in_changes_between_members_as_percent_of_their_mean_size": 7.7}}}]}